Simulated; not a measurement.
{"formula": "K2MgPuO6", "space_group": "Fm-3m", "property": "relaxed structure and formation energy", "method": {"name": "r²SCAN", "program": "dft", "known_error": "On compounds of Pa to Cm in our tests, with or without rVV10, it missed over 50 measured formation enthalpies by 0.07 to 0.08 eV per atom and 147 volumes by 2.2% on average."}, "notes": ["A learned potential took the relaxation's first steps, and DFT finished it. No distortion of lower symmetry was looked for, except any that an order of spins or orbitals brings, so the crystal may be unstable against one.", "The values with spin–orbit coupling rest on a further run, with no atom moved. All the others leave it out. With Pa to Cm we haven't tested the coupling's effect on the formation energy against measurement, and it can differ much between functionals and between programs.", "The hull is built from a list of measured and predicted phases of these elements, in the same method. Most of those were relaxed by a learned potential and then loosely by DFT, which in a few left the potential's cell as it was.", "In our tests the cohesive energies of Th to Cm missed by up to 1 eV per atom.", "The density takes Pu's mass number as 244.", "The formation energy is relative to bcc K, hcp Mg, distorted δ-Pu (not its usual form, antiferromagnetic in r²SCAN, unlike the real metal) and O₂ molecules.", "Our list of phases has no other structure of this formula, so none was compared.", "Plutonium has no stable isotope, so this crystal is radioactive.", "Its two gaps alone don't show whether spin–orbit coupling has inverted the bands.", "Where empty 5f levels set the gap, that in r²SCAN can be far narrower than a hybrid functional's, and we haven't tested it against measurement.", "With spin–orbit coupling a gap in r²SCAN is usually too narrow, unless the bands are inverted, so it needn't be nearer the real one than the gap without."], "caution": "Some of these results are doubtful; see the notes after them.", "values": {"formation_energy_eV_per_atom": -2.23, "energy_above_hull_meV_per_atom": 99, "cohesive_energy_eV_per_atom": 4.6, "band_gap_eV": 0.5, "gap_is_direct": false, "least_direct_gap_eV": 0.52, "density_g_per_cm3": 5.42, "volume_Å3_per_atom": 13.57, "magnetic_order": "none", "formation_energy_with_spin_orbit_eV_per_atom": -2.31, "band_gap_with_spin_orbit_eV": 0.25, "least_direct_gap_with_spin_orbit_eV": 0.25, "dimensions_of_bonding": 3, "is_polar": false, "nearest_neighbours_Å": {"Pu–O": 1.96, "Mg–O": 2.11, "K–O": 2.88}, "neighbours": {"K": "12 O at 2.88 Å [KO₁₂ cuboctahedron]", "Mg": "6 O at 2.11 Å [MgO₆ octahedron]", "Pu": "6 O at 1.96 Å [PuO₆ octahedron]", "O": "1 Pu at 1.96 Å, 1 Mg at 2.11 Å and 4 K at 2.88 Å"}, "shortest_distances_of_other_pairs_Å": {"K–Mg": 3.53, "K–Pu": 3.53}, "lowest_mixture_of_other_formulas": [{"formula": "K5Pu3O12", "space_group": "P-62m", "share_of_atoms": 0.667, "formation_energy_eV_per_atom": -2.46, "structure_is_from": "Alexandria"}, {"formula": "MgO", "space_group": "Fm-3m", "share_of_atoms": 0.2, "formation_energy_eV_per_atom": -2.973, "structure_is_from": "the Materials Project"}, {"formula": "KO2", "space_group": "P2_1/c", "share_of_atoms": 0.1, "formation_energy_eV_per_atom": -0.941, "structure_is_from": "the Materials Project"}, {"formula": "O2", "space_group": "C2/m", "share_of_atoms": 0.033, "formation_energy_eV_per_atom": -0.028, "structure_is_from": "the Materials Project"}], "energy_above_that_mixture_meV_per_atom": 99}, "structure": {"cell": {"a": 8.157}, "sites": [["K", "8c", 0.25, 0.25, 0.25], ["Mg", "4a", 0, 0, 0], ["Pu", "4b", 0.5, 0.5, 0.5], ["O", "24e", 0.2591, 0, 0]], "relaxed_in": "r²SCAN", "before_relaxation": {"source": "a calculated one from the Alexandria database", "space_group": "Fm-3m", "cell": {"a": 8.269}, "sites": [["K", "8c", 0.25, 0.25, 0.25], ["Mg", "4a", 0, 0, 0], ["Pu", "4b", 0.5, 0.5, 0.5], ["O", "24e", 0.2595, 0, 0]]}}, "notes_on_the_results": {"notes": ["With a gap as narrow as this crystal's, r²SCAN can put the wrong valley lowest, as it does in Ge.", "Through its 6 O, Mg shares corners with 6 Pu. Through its 6 O, Pu shares corners with 6 Mg. That count leaves out K.", "No moments survive from a start with parallel spins. The first, coarse run had moments, which died in the relaxation.", "The band gap is indirect, from a point near k = (0.71, 0.71, 0) to Γ. The least direct gap lies at a point near k = (0.71, 0.71, 0). Here k is in the reciprocal axes of the conventional cell."]}, "run_times": {"relaxation_and_ground_state": ["The learned potential PET-OMat, first guess at the structure, which DFT may not use (10 atoms): 10 s on 4 vCPUs (AMD EPYC).", "r²SCAN single point, 5 runs (10 atoms): from 6 s (5×5×5 k-mesh) to 32 s (4×4×4 k-mesh, spin-polarised) on 4 vCPUs (Intel Xeon), summing to 72 s.", "r²SCAN relaxation, 2 runs (10 atoms, 7×7×7 k-mesh, spin-polarised, 4 steps): 13 to 26 s each on 16 vCPUs (Intel Xeon).", "r²SCAN single point with band energies, 2 runs (10 atoms, 6×6×6 k-mesh): 14 s (bands at 46 k-points) and 14 s (bands at 12 k-points) on 4 vCPUs (Intel Xeon).", "r²SCAN+SOC single point with band energies (10 atoms, 5×5×5 k-mesh, bands at 10 k-points): 46 s on 4 vCPUs (Intel Xeon).", "r²SCAN+SOC single point with band energies (10 atoms, 5×5×5 k-mesh, with a search for the band edges over many further k-points): 35 s on 16 vCPUs (Intel Xeon).", "Together these used 30 vCPU-minutes."]}}